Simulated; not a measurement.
{"kind": "the pinning of a ferroelectric domain wall by a point defect", "material": "LiNbO₃", "phase": "the lithium niobate structure (R3c, on hexagonal axes), whose non-polar parent is R-3c", "condition": "on its own relaxed lattice", "wall": "180° wall on (11-20), the Y wall", "defect": "F in place of O, with a charge of +1", "site": "at (0.875, 0.25, 0.625) of the non-polar parent's rhombohedral cell", "method": "Plane-wave PAW DFT at 0 K, with no applied field and no zero-point energy, in our DFT code, whose builds are named with the runs below. The main method is r²SCAN+rVV10, on whose forces the structures were relaxed. The periodic cell has 220 sites and two walls, and is 28 Å long. Its vectors are held at the clean cell's, midway through a step. The defect repeats every 8.9 Å along the wall, one to 82 Å², and every energy is for that area. A uniform background balances its charge, with no correction. Its images make a charged sheet, whose field can attract a wall that is more polarisable than a domain. One wall was put at 4 places, 2.6 Å apart. At each, the defect began on its own site, wherever the switching had carried that, and its diffusion wasn't searched. Deep in a domain the defect lies 8.3 Å or more from either wall. Each time DFT relaxed it, the learned potential PET-MAD then relaxed 11 shaken copies, and DFT tried the lowest other forms that it found, and those from the wall's other places, if any. A wall's stated distance leaves out any slide or lean of under a fifth of a step. At its lowest place, the host's moves and any empty site count from a clean cell whose wall lies only about there, which can shift them by 0.1 Å or more. A climbing elastic band joins each place to the next. It began on the clean wall's path, and on another too where PET-MAD found a lower one from other orders of the moving rows. The values in r²SCAN, PBEsol, LDA and HSE06 are single points on the main method's structures, stretched to each one's own lattice, which tend to agree better than separate relaxations would. A step has separate humps for Li's and Nb's crossings, and the LDA's higher one can differ from the main method's, so no barrier is given in the LDA, and its energies at the bands' tops may lie under its own tops. Our DFT code's energies are on a shifted 2×2×1 k-mesh, at a cutoff of 540 eV (510 in HSE06). Its search for lower electronic states was on for each of those points, which were closed shells, without spin.", "numerical_checks": "For 55 cases in AlN, GaN and ZnO, a cell of 1.5 or 2 times the area, with longer columns, changed 54 bindings by 0.012 eV on average (7% of their mean size, and 0.15 eV at most, though some under 0.04 eV rose by half or more), and one by 0.22 eV, or 46% (GaN's N vacancy with a charge of +3, which took another form in the wider cell). But the barrier through the defect, less the clean wall's, fell in 46 of the 47 that have one, on average by about 100% of its mean size, and in nine enough to change its sign. For three defects in PbTiO₃, at 2.25 times the area, those two changes were 27% and 87%. For six at HfO₂'s Pbca wall, at twice the area, they were 7% and 104%, and for a charged vacancy the second changed sign. At another of HfO₂'s (010) walls three bindings fell by 8 to 38%, most for a charged vacancy that had held the wall partway through a step. So barriers, and such bindings, hold only for the cell that is named. Other walls of fluorites, and the niobates, hadn't been compared so. In 16 cases VASP's bindings on the same structures differed by 4% on average. Three times as many shaken copies changed none of 15 defects in AlN, HfO₂ and PbTiO₃ by over 1 meV, but shakes can miss a lower form altogether. Only fluorites can have had such starts, and the method says if they did. ", "series": ["The 180° wall on (11-20), the Y wall, in LiNbO₃, on its own relaxed lattice, with a defect at (0.875, 0.25, 0.625) of the non-polar parent's rhombohedral cell, in a supercell of 220 sites, changing the defect"], "lab_check": "No measured barrier or binding energy was found, nor any directly measured wall energy, so those are unchecked. The main method met all three marks on walls' structure, which were set beforehand. Across LiNbO₃'s Y wall Nb's shift changes by 55.5 pm, against an imaged 55 (1% more), and goes from −90% to +90% in 4.8 Å, against 2.6 to 5.2 (arXiv:1807.06525). The Y wall is 11% lower than the X wall, and is the one that real domains favour (as quoted in arXiv:1611.02059).", "frame": "The wall lies in the xy plane, with the domain A above it and B below, and a step moves it upwards, so that B grows. From the non-polar parent, A's cations are shifted against its anions towards +x, and B's towards −x, and at a 90° wall both towards +z as well. A row is a line of atoms along x.", "meanings": "The binding energy is how far the lowest of the wall's places lies below the defect deep in the domain that it prefers. It's about zero or negative for a defect that repels the wall. The highest climb is the largest rise from any place to a later one as the wall passes, where steps beyond those calculated are taken to have the clean barrier.", "binding_energy_eV": {"r²SCAN+rVV10": 0.062, "r²SCAN": 0.06, "PBEsol": 0.051, "LDA": 0.053, "HSE06": 0.058}, "energy_deep_in_B_less_that_deep_in_A_eV": {"r²SCAN+rVV10": 0.0, "r²SCAN": 0.0, "PBEsol": 0.001, "LDA": 0.002, "HSE06": 0.0}, "clean_wall's_barrier_eV": {"r²SCAN+rVV10": 0.212, "r²SCAN": 0.214, "PBEsol": 0.172}, "barrier_of_the_step_through_the_defect_upwards_and_downwards_eV": {"r²SCAN+rVV10": [0.101, 0.08], "r²SCAN": [0.09, 0.068], "PBEsol": [0.079, 0.059], "HSE06": [0.075, 0.052]}, "highest_climb_to_pass_the_defect_upwards_and_downwards_eV": {"r²SCAN+rVV10": [0.313, 0.274], "r²SCAN": [0.312, 0.274], "PBEsol": [0.258, 0.222], "HSE06": [0.316, 0.278]}, "as_the_wall_passes": {"states": ["defect deep in A", "wall 4.5 Å below the defect", "top of band 1", "wall 1.9 Å below the defect", "top of band 2", "wall 0.6 Å above the defect", "top of band 3", "wall 3.2 Å above the defect", "defect deep in B"], "energies_eV": {"r²SCAN+rVV10": [0.0, 0.006, 0.14, -0.062, 0.039, -0.041, 0.251, 0.023, 0.0], "r²SCAN": [0.0, 0.004, 0.131, -0.06, 0.03, -0.039, 0.252, 0.023, 0.0], "PBEsol": [0.0, 0.003, 0.117, -0.051, 0.028, -0.031, 0.207, 0.02, 0.001], "LDA": [0.0, 0.006, 0.125, -0.053, 0.031, -0.037, 0.179, 0.019, 0.002], "HSE06": [0.0, 0.002, 0.119, -0.058, 0.016, -0.036, 0.257, 0.022, 0.0]}}, "in_r²SCAN+rVV10": {"clean_wall_energy_mJ_per_m2": 174, "single_domain": {"lattice_Å": {"a": 5.117, "c": 13.838}, "change_of_polarisation_as_the_wall_passes_by_Berry_phases_µC_per_cm2": 165.4}, "deep_in_A": {"F in place of O": {"distances_to_the_nearest_counter_ions_Å": [2.04, 2.13, 2.25, 2.3, 3.35, 3.39], "Bader_charge": -0.82}, "furthest_move_of_a_host_atom": "Nb, by 0.27 Å"}, "deep_in_B": {"F in place of O": {"distances_to_the_nearest_counter_ions_Å": [2.04, 2.13, 2.26, 2.3, 3.35, 3.39], "Bader_charge": -0.82}, "furthest_move_of_a_host_atom": "Nb, by 0.27 Å"}, "at_the_lowest_of_the_wall's_places": {"F in place of O": {"distances_to_the_nearest_counter_ions_Å": [1.99, 2.18, 2.22, 2.27, 3.31, 3.38], "Bader_charge": -0.82}, "furthest_move_of_a_host_atom": "Nb, by 0.30 Å"}}, "from_the_last_filled_level_to_the_first_empty_one_on_the_k-mesh_deep_in_A_deep_in_B_and_at_the_lowest_place_eV": {"r²SCAN+rVV10": [3.62, 3.62, 3.46], "HSE06": [4.61, 4.61, 4.44], "with_the_walls_and_no_defect": {"r²SCAN+rVV10": 3.61, "HSE06": 4.6}}, "structure_in_r²SCAN+rVV10": {"about": "The atoms within 3.9 Å of the defect at the lowest of the wall's places, in Å from it.", "atoms": ["F 0.000 0.000 0.000", "Li 0.725 0.022 1.859", "Nb -1.123 -1.667 -0.835", "Nb 1.402 1.526 -0.803", "Li -1.584 1.442 -0.739", "O 0.023 2.706 0.192", "O 2.266 1.245 0.889", "O -2.142 -0.199 -1.699", "O 0.066 1.598 -2.254", "O -2.330 -1.334 0.780", "O -0.037 -2.794 0.254", "O 0.130 -1.638 -2.321", "O 2.405 0.123 -1.678", "O 2.291 -1.443 1.137", "O -2.319 1.509 1.129", "O -0.019 -1.671 2.716", "O -0.047 1.616 2.813", "Li -0.490 -0.017 -3.278", "Li 2.942 -1.497 -0.728", "Nb -0.919 2.963 1.833", "Nb -3.225 0.021 1.809", "Nb 1.378 -2.921 1.820", "Li -1.632 -2.961 1.817"]}, "run_times": ["r²SCAN+rVV10 relaxation of the unit cell in our DFT code, with starts or steps proposed by the learned potential PET-MAD, and its Berry phases (10 atoms): 77 s on 8 vCPUs (AMD EPYC).", "r²SCAN+rVV10 relaxations and elastic bands of a clean wall in our DFT code, with starts or steps proposed by the learned potential PET-MAD (110 atoms): 1,343 s on 8 vCPUs (AMD EPYC).", "r²SCAN+rVV10 single points in our DFT code, with a search for lower electronic states, 3 runs (110 to 220 atoms): 279 to 1,611 s each on 16 vCPUs (AMD EPYC, Intel Xeon).", "r²SCAN+rVV10 relaxations and elastic bands of the clean wall in the defect's cell, in our DFT code, with starts or steps proposed by the learned potential PET-MAD (220 atoms): 1,283 s on 32 vCPUs (AMD EPYC).", "r²SCAN+rVV10 relaxations of the defect with the wall at one place, in our DFT code, with starts or steps proposed by the learned potential PET-MAD, 6 runs (220 atoms): 263 to 306 s each on 16 vCPUs (AMD EPYC, Intel Xeon).", "r²SCAN+rVV10 relaxations in our DFT code, where the defect's forms at the wall's places differed, from each other's: 15 s on 16 vCPUs (Intel Xeon).", "r²SCAN+rVV10 elastic bands of one step of the wall, in our DFT code, with starts or steps proposed by the learned potential PET-MAD, 3 runs (220 atoms): 1,640 to 6,142 s each on 16 vCPUs (Intel Xeon).", "r²SCAN relaxation of the unit cell in our DFT code, with starts or steps proposed by the learned potential PET-MAD, and its Berry phases (10 atoms): 94 s on 8 vCPUs (AMD EPYC).", "r²SCAN single points in our DFT code, with a search for lower electronic states, 2 runs (220 atoms): 487 to 1,907 s each on 16 vCPUs (AMD EPYC, Intel Xeon).", "PBEsol relaxation of the unit cell in our DFT code, with starts or steps proposed by the learned potential PET-MAD, and its Berry phases (10 atoms): 50 s on 8 vCPUs (AMD EPYC).", "PBEsol single points in our DFT code, with a search for lower electronic states, 2 runs (220 atoms): 149 to 296 s each on 16 vCPUs (AMD EPYC).", "LDA relaxation of the unit cell in our DFT code, with starts or steps proposed by the learned potential PET-MAD, and its Berry phases (10 atoms): 43 s on 8 vCPUs (AMD EPYC).", "LDA single points in our DFT code, with a search for lower electronic states, 2 runs (220 atoms): 140 to 335 s each on 16 vCPUs (AMD EPYC, Intel Xeon).", "HSE06 relaxation of the unit cell in our DFT code, with starts or steps proposed by the learned potential PET-MAD (10 atoms): 138 s on 8 vCPUs (AMD EPYC).", "HSE06 single points in our DFT code, with a search for lower electronic states (220 atoms): 99 s on one H200.", "HSE06 single points in our DFT code, with a search for lower electronic states (220 atoms): 6,269 s on 32 vCPUs (Intel Xeon)."]}